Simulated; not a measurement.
{"formula": "Cu2CdSiSe2S2", "space_group": "C2", "property": "point defect", "of": {"defect": "F on S's site"}, "method": {"name": "HSE06 supercell at one k-point, with the atoms held where r²SCAN left them after a search in PBEsol, and corrected for its size", "program": "VASP 6.6.1, with our DFT code for the band gap and the permittivities, our DFT code for the step to the valence-band top, and pydefect 0.10.1 for the correction", "known_error": "Twenty donors' levels were 0.13 eV from measured ones on average, but the eight deeper than 0.1 eV were 0.3 off and the worst 1.2. Any check of this hybrid's levels against measurement, here or in the notes, used r²SCAN's step from the supercell's highest filled level to the valence-band top. None was repeated with the hybrid's own step, which is used here. That step is calculated in our DFT code, and is taken to be the same in VASP."}, "notes": ["Charges from +1 to −1 were calculated, in a supercell of 48 atoms whose images lie 10.3 Å apart. There, at one mean-value k-point, away from Γ, VASP relaxed eleven defect structures with PBEsol, and then, with r²SCAN, the best at each charge that the defect held. A relaxation stops, often at its first step in the second functional, once it is predicted to gain under 4 meV more in the first or 8 meV in the second, and that gain is counted. One that runs out of steps may have up to 50 meV left. The size correction (after Kumagai and Oba) uses a static permittivity of 9.6 to 10.7 by axis.", "Only the nearest neighbours are listed, so longer bonds may be left out.", "The remaining notes are on the crystal's structure and ground state.", "r²SCAN puts Cu's and Ag's filled d levels too high, so such a compound's gap is typically 0.6 to 1.1 eV too narrow, and can close."], "structure": {"cell": {"a": 11.878, "b": 5.59, "c": 5.598, "beta": 117.18}, "sites": [["Cu", "4c", 0.2504, 0, 0.2791], ["Cd", "2a", 0, 0.4972, 0], ["Si", "2b", 0, 0.018, 0.5], ["Se", "4c", 0.1342, 0.7866, 0.8546], ["S", "4c", 0.1269, 0.2277, 0.4059]], "relaxed_in": "r²SCAN", "starting_structure": "a calculated one from the Open Quantum Materials Database"}, "values": {"host_band_gap_eV": 1.86, "stable_charges": [1, -1], "transition_levels": [{"charges": "+1/-1", "above_valence_band_eV": 1.67, "below_conduction_band_eV": 0.2}]}, "ground_state": {"method": "r²SCAN", "program": "our DFT code", "energy_above_hull_meV_per_atom": 12, "magnetic_order": "none"}, "notes_on_the_results": {"notes": ["VASP then ran HSE06 on three of the defect's structures and on the perfect cell, with the atoms held. Those are the states that were stable in r²SCAN or might become so, and the hybrid hasn't tested any other charge. The valence-band top is the perfect cell's highest level, moved by HSE06's own step from its k-point to the true top, and the gap of 1.9 eV is HSE06's by our DFT code. The step from the perfect cell's highest filled level to the valence-band top is 0.23 eV, by two HSE06 runs in our DFT code on r²SCAN's structures: the perfect supercell at its one k-point, and the crystal's own cell on a k-mesh. Having only one k-point shifts that level, usually downwards through the exact exchange, and counting the step from it cancels that error.", "As the Fermi level rises through the gap, the defect's charge goes from +1 to −1. (+1/−1) lies 1.67 eV above the valence-band top and 0.20 eV below the conduction-band bottom. It takes more than one electron at once (negative U), and there the charge 0 lies 0.17 eV higher by a hydrogen-like estimate.", "Counting from the valence-band top, the study from r²SCAN's energies, in the same gap, has (+1/−1) at 1.58 eV.", "At a charge of +1, it has 1 Si at 1.62 Å, where S had 1 Si at 2.16 Å, 2 Cu at 2.28 Å and 1 Cd at 2.56 Å (of which 2 Cu are now 3.38 to 3.47 Å away and 1 Cd is now 3.14 Å away), and lies 0.7 Å off the site, and 2 Cu atoms have moved 0.7 to 0.8 Å away from the defect's site. At a charge of −1, it has 2 Cu at 2.13 Å and 1 Cd at 2.29 Å, where S had 1 Si at 2.16 Å, 2 Cu at 2.28 Å and 1 Cd at 2.56 Å (of which 1 Si is now 3.06 Å away), and lies 1.0 Å off the site, and one Cd atom has moved 0.9 Å towards the defect's site."]}, "run_times": {"this_property": ["Our DFT code, r²SCAN single point (8 atoms, 60 k-points): 9 s on 4 vCPUs (Intel Xeon 6975P-C).", "Our DFT code, HSE06 single point with band energies (8 atoms, 5×5×5 k-mesh, bands at 2 k-points): 2.1 min on 16 vCPUs (AMD EPYC).", "Our DFT code, r²SCAN single point with band energies (8 atoms, 128 k-points, bands at 4 k-points): 16 s on 4 vCPUs (AMD EPYC).", "Our DFT code, r²SCAN DFPT Γ-point phonons, permittivity and Born charges with their ground state (8 atoms, 128 k-points, 363-point k-mesh for the density and further k-points of its own for the field's response): 6.0 min on 4 vCPUs (Intel Xeon 6975P-C).", "pydefect, finite-size charge corrections, 12 runs: 2 to 4 s each on 4 vCPUs, summing to 38 s.", "Our DFT code, HSE06 single point of the perfect supercell for the step to the valence-band top (48 atoms, 1 k-point): 29 s on 16 vCPUs (Intel Xeon).", "Our DFT code, HSE06 single point with band edges for the step to the valence-band top (8 atoms, 125 k-points): 99 s on 16 vCPUs (Intel Xeon).", "Its runs, timed or not, include those on the perfect crystal, and the semilocal search for the defect's structures."]}}